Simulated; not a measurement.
{"formula": "Sc3AgGa2", "space_group": "P4/mmm", "property": "Bader charges", "method": {"name": "r²SCAN, with Bader's analysis of the density", "program": "our DFT code", "known_error": "In our tests on over 100 crystals, our DFT code's and VASP's mean charges of an element differed by 0.01 e in the median, and by about 0.3 e at most, in perchlorates, where our DFT code's match a calculation with all the electrons."}, "notes": ["Sites are numbered by element in the order of the structure's list, and are given only where an element's atoms differ by 0.05 e or more.", "A Bader charge is not an oxidation state: in a salt it's usually smaller, and in an alloy it also counts how the atoms share the space.", "Our own script averages the atoms' charges, and gives any maximum of the density on a bond between two like atoms of a non-metal or metalloid to those atoms.", "Electrons between the atoms, as in an electride, count as an atom's unless the density has a maximum there."], "caution": "The crystal's structure or ground state is in some doubt; see the notes after the results.", "structure": {"cell": {"a": 3.346, "c": 10.238}, "sites": [["Sc", "1a", 0, 0, 0], ["Sc", "2g", 0, 0, 0.3272], ["Ag", "1d", 0.5, 0.5, 0.5], ["Ga", "2h", 0.5, 0.5, 0.1666]], "relaxed_in": "r²SCAN", "starting_structure": "a calculated one from the Alexandria database"}, "values": {"mean_charges_e": {"Sc": 1.44, "Ag": -1.41, "Ga": -1.46}, "charges_of_unlike_sites_e": {"Sc1": 1.39, "Sc2": 1.47}, "mean_basin_volumes_Å3": {"Sc": 12.2, "Ag": 26.5, "Ga": 25.8}}, "ground_state": {"method": "r²SCAN", "program": "our DFT code", "energy_above_hull_meV_per_atom": 46, "magnetic_order": "none"}, "notes_on_the_results": {"notes": ["The remaining notes are on the crystal's structure and ground state.", "Another structure of this formula, one from Alexandria in space group P-3m1, lies 17 meV per atom below the crystal."]}, "run_times": {"this_property": ["Our DFT code, r²SCAN single point with Bader charges (6 atoms, 768 k-points): 15 s on 4 vCPUs (AMD EPYC)."]}}